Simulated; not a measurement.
{"formula": "NiV2S6", "space_group": "C2/m", "property": "plasma frequency and Fermi velocity", "method": {"name": "r²SCAN+rVV10", "program": "The DFT code and BoltzTraP2 26.3.1", "known_error": "In our tests on 28 metals, its plasma frequencies missed the measured ones by 13% in the median and were mostly too high, most of all in the magnets Fe and FeSn, at 1.7 and 2.6 times the measured."}, "notes": ["BoltzTraP2 interpolated the bands from 992 irreducible k-points. The sums over the Fermi surface are at 300 K, without spin–orbit coupling. The plasma frequency is Drude's, unscreened. All electrons are taken to have one mean free path λ, which isn't calculated. Correlations that make electrons heavier are left out."], "values": {"plasma_frequency_eV": 2.15, "rms_fermi_velocity_1e5_m_per_s": 4.03, "resistivity_times_mean_free_path_1e-16_ohm_m2": 46.5, "lowest_plasma_frequency_eV": 0.44, "highest_plasma_frequency_eV": 3.51, "resistivity_times_mean_free_path_along_best_axis_1e-16_ohm_m2": 18.6, "resistivity_times_mean_free_path_along_worst_axis_1e-16_ohm_m2": 673}, "structure": {"cell": {"a": 11.747, "b": 3.086, "c": 9.548, "beta": 117.4}, "sites": [["Ni", "2a", 0, 0, 0], ["V", "4i", 0.3234, 0, 0.7112], ["S", "4i", 0.0078, 0, 0.2325], ["S", "4i", 0.2081, 0, 0.1248], ["S", "4i", 0.3337, 0, 0.4582]], "relaxed_in": "r²SCAN+rVV10", "starting_structure": "a calculated one from the Alexandria database"}, "ground_state": {"method": "r²SCAN+rVV10", "program": "dft", "energy_above_hull_meV_per_atom": 97, "magnetic_order": "none"}, "notes_on_the_results": {"notes": ["The plasma frequency is 3.51 eV along b, 1.14 at 5° from the normal to the ab plane and 0.44 at 5° from a, with a root mean square of 2.15. On their own k-mesh, these sums have 0.19 states per eV and atom at the Fermi level.", "The resistivity times λ is 18.6 × 10⁻¹⁶ Ω m² along b, 109 at 5° from the normal to the ab plane and 673 at 5° from a, with a harmonic mean of 46.5."]}, "run_times": {"this_property": ["r²SCAN+rVV10 single point with band energies, 5 runs (9 atoms, 300 k-points): from 9 s (bands at 137 k-points) to 19 s (bands at 320 k-points) on 16 vCPUs (AMD EPYC), summing to 69 s.", "BoltzTraP2, band interpolation and Boltzmann transport, 3 runs (9 atoms, 4 bands): from 3 s (137 irreducible k-points) to 5 s (992 irreducible k-points) on 4 vCPUs (AMD EPYC), summing to 11 s.", "Together these used 19 vCPU-minutes."]}}